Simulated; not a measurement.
{"material": "amorphous SiO₂/largely crystalline HfO₂ with an oxide layer of 75% Y and 25% Gd", "family": "dipole layers between amorphous silica and largely crystalline hafnia", "design": {"dopant": "Y", "codopant": "Gd", "share": 25}, "added_cations_1e14_per_cm2": {"Gd": 1.81, "Y": 5.44}, "method": "Learned potentials made this structure. NEP89 quenched the two films, and PET-MAD relaxed them, and then, with every mass set to 25 u, melted the middle of the stack at 5000 K, held it at 3200 K for 4.5 ps, cooled it to 1400 K in 9 ps and then to 100 K, and relaxed it. r²SCAN in VASP at 420 eV (PAW, Γ point, dipole correction) then relaxed it for up to 12 steps, towards 0.12 eV/Å. Atoms tagged 0 stayed where the potentials put them, and those tagged 2 moved as one body. A threshold shift is the vacuum step of a blank, which is the same stack with a layer of HfO₂, less this stack's. The learned potential is poor for open 4f shells, so it melted Y in place of Gd, and only the DFT relaxation tells the two apart. There Gd is trivalent, with its 4f electrons held in the core, so their levels are left out of the gap. Our DFT code has no PAW file of Eu, Gd or Yb with 4f in the core, so VASP calculated these cells. The undoped ones are our DFT code's.", "check_against_measurements": "This method missed its check: for six elements, differences between mean shifts were 0.32 V off, where 0.25 was allowed and predicting no change gives 0.44. That supports a large change's direction, and not its size. The other quantities are unchecked. Measured with Gd alone, in other stacks: about −0.35 V from a cap of unknown dose, though +0.11 V without the gate's silicon overlayer (Caraveo-Frescas et al., Applied Physics Letters, 2012). Measured with Y alone, in other stacks: −0.14 V for 0.1 nm of its oxide, and −0.22 V for 0.7 nm (Zheng et al., IEEE Transactions on Electron Devices, 2022).", "limits": "There is no silicon channel, gate metal or fixed charge, and the layer was put at the interface by hand. The potentials have no explicit long-range electrostatics. PET-MAD's energies favour large dipoles more than r²SCAN's do, so it probably exaggerates differences between layers. The slab's free faces can set its gap. The melt's height is fixed by an assumed volume for each oxide, which the added thickness mostly repeats.", "note": "This is one small glass. Its step scatters from glass to glass by 0.6 to 1.2 V, depending on the layer, so only the mean of many is a prediction. A state's shares are of its weight inside VASP's PAW spheres, and another division would give other shares.", "zero_of_the_shifts": "The blank only adds HfO₂ to HfO₂, which should shift nothing, yet its vacuum step lies 0.26 ± 0.05 V from that of the stack with no layer, for an unknown cause. So the zero of these shifts is unsure by about that much, and those from the blank were mostly more negative than the measured ones.", "threshold_shift_of_all_cells_V": {"mean": -0.417, "standard_error": 0.066, "cells": 128, "mean_from_the_stack_with_no_layer": -0.152}, "r2SCAN": {"vacuum_step_hafnia_less_silica_eV": -0.361, "slab_gap_eV": 4.016, "highest_filled_state_shares": {"Si": 0.0, "O": 0.89, "Hf": 0.01, "Y": 0.07, "Gd": 0.03}, "lowest_empty_state_shares": {"Si": 0.09, "O": 0.29, "Hf": 0.06, "Y": 0.53, "Gd": 0.03}, "threshold_shift_V": -1.012, "largest_force_left_eV_per_angstrom": 0.27, "dopants": {"Gd": {"effective_coordination_number": 5.23, "oxygen_bond_angstrom": 2.266, "share_of_its_oxygens_on_Si": 0.45, "share_of_its_oxygens_on_Hf": 0.55}, "Y": {"effective_coordination_number": 4.91, "oxygen_bond_angstrom": 2.248, "share_of_its_oxygens_on_Si": 0.38, "share_of_its_oxygens_on_Hf": 0.62}}, "Si_O_Si_bridges": 42, "oxygens_on_one_Si": 12, "O_O_bonds": 0}, "structure_from_the_learned_potentials": {"cell_angstrom": [10.5, 10.5, 29.0], "elements": "Si Si Si O Si O Si O O O O Si Si Si Si O O Si O Si Si O O Si O Si O O Si O O Si O Si O Si Si O Si Si Si O O O O O O O O Si O O O O Si O O O O O O O O O O O O O O O O O O Hf Hf O O O O O O O O O Hf O O O O O O O O Hf O O O Hf O Hf O O Hf O Hf Hf Hf O O O Hf O O Hf Hf O O Hf O O Hf Hf O O O Hf Hf O O Hf Hf O Hf O O O O Hf Hf O O Hf O O O O Y Y O Y O O O O Y O O Gd O O O Gd Y Y", "tags": "10111100011101110101110110100110100001000111000001010100100100000101011121111211211122212221211122121122112222222211222211212111121121211212122111111111111111111111", "positions_angstrom": [[0.354, 8.298, 12.182], [4.583, 10.281, 6.152], [4.547, 5.942, 10.587], [7.305, 9.708, 14.109], [8.137, 9.832, 12.757], [8.254, 3.986, 10.113], [7.96, 3.932, 8.538], [3.571, 0.845, 5.394], [2.392, 4.998, 7.656], [2.145, 3.073, 11.177], [5.65, 6.771, 9.715], [4.398, 10.128, 16.007], [2.43, 1.911, 5.911], [2.949, 1.743, 11.41], [5.301, 2.826, 10.443], [3.023, 0.861, 9.994], [4.439, 0.126, 7.755], [8.881, 5.082, 11.15], [9.932, 1.533, 7.41], [7.494, 5.339, 13.94], [7.792, 0.902, 10.978], [3.085, 6.137, 9.815], [4.771, 2.489, 8.933], [2.046, 10.305, 13.758], [5.179, 4.417, 10.599], [3.667, 1.329, 8.557], [0.113, 8.353, 10.554], [2.744, 3.464, 5.483], [8.448, 7.494, 6.709], [5.36, 8.8, 16.084], [2.588, 0.957, 12.778], [3.612, 7.319, 6.439], [7.825, 5.309, 12.366], [7.721, 10.218, 5.971], [0.664, 5.128, 5.79], [2.115, 6.365, 8.488], [6.062, 6.389, 8.178], [7.171, 3.804, 14.423], [2.249, 4.91, 6.031], [8.604, 1.15, 8.264], [9.87, 1.815, 5.807], [0.554, 6.875, 12.906], [8.819, 6.489, 10.276], [7.35, 9.831, 11.301], [9.361, 3.34, 5.469], [0.924, 1.578, 5.342], [7.606, 2.42, 8.079], [9.434, 7.773, 7.987], [8.337, 8.736, 5.668], [9.947, 7.299, 9.467], [4.711, 6.505, 7.317], [4.534, 2.125, 11.702], [7.852, 10.403, 7.583], [6.713, 2.034, 10.696], [9.651, 4.77, 6.213], [9.295, 4.494, 7.785], [0.666, 6.305, 9.128], [6.132, 10.405, 5.625], [3.072, 6.178, 5.383], [6.424, 6.536, 14.204], [4.128, 8.732, 5.853], [7.008, 7.414, 7.403], [8.808, 6.131, 5.878], [6.715, 4.896, 8.167], [2.352, 7.602, 7.449], [4.073, 10.267, 17.669], [8.712, 0.802, 5.227], [9.487, 8.984, 12.811], [2.51, 1.845, 7.538], [8.912, 0.888, 9.825], [4.091, 6.286, 12.083], [10.284, 4.61, 11.668], [8.527, 1.755, 23.699], [2.97, 6.978, 19.669], [8.146, 0.019, 19.592], [4.386, 8.886, 20.037], [7.078, 8.677, 19.849], [8.497, 3.506, 21.745], [1.857, 5.255, 19.93], [0.336, 5.022, 16.408], [0.842, 8.741, 23.773], [4.376, 1.654, 19.938], [2.383, 6.736, 15.487], [1.531, 7.038, 18.144], [4.652, 5.244, 22.229], [8.531, 8.748, 23.709], [8.494, 10.495, 21.753], [1.67, 9.118, 12.694], [5.771, 3.497, 21.933], [3.281, 1.748, 23.711], [8.5, 7.006, 21.744], [4.227, 3.57, 17.979], [0.527, 7.0, 21.944], [3.054, 3.497, 19.652], [6.88, 7.121, 17.718], [9.569, 5.284, 20.138], [3.283, 8.739, 23.699], [7.241, 6.997, 23.326], [9.553, 3.571, 18.284], [9.907, 5.252, 22.231], [5.164, 1.045, 15.699], [7.129, 1.815, 19.694], [7.236, 3.501, 23.325], [3.248, 6.977, 21.751], [8.173, 6.974, 19.611], [2.969, 0.011, 19.603], [9.907, 8.747, 22.242], [3.242, 0.0, 21.754], [3.242, 3.488, 21.746], [3.281, 5.235, 23.705], [9.908, 1.749, 22.238], [0.84, 1.75, 23.768], [0.838, 5.25, 23.763], [7.239, 10.499, 23.333], [5.609, 8.686, 18.366], [7.025, 5.302, 19.635], [0.519, 3.499, 21.947], [1.992, 10.495, 23.343], [6.092, 8.745, 23.757], [0.52, 10.497, 21.959], [8.105, 3.572, 19.653], [5.493, 5.255, 18.034], [6.086, 5.248, 23.755], [9.627, 1.678, 20.092], [8.528, 5.256, 23.696], [0.371, 5.302, 18.51], [9.766, 0.288, 15.91], [9.623, 8.685, 15.965], [6.984, 3.66, 17.648], [1.991, 6.991, 23.336], [0.378, 8.724, 18.53], [0.717, 0.163, 14.566], [4.65, 1.749, 22.235], [9.618, 8.819, 20.081], [6.088, 1.754, 23.758], [1.889, 1.744, 19.928], [1.849, 8.757, 19.946], [4.659, 8.743, 22.233], [0.421, 1.802, 18.505], [5.766, 10.498, 21.949], [8.24, 1.508, 15.523], [1.991, 3.495, 23.334], [5.773, 6.994, 21.935], [4.39, 5.183, 20.024], [8.686, 5.821, 14.982], [2.769, 4.574, 14.015], [2.617, 4.517, 16.147], [4.16, 6.426, 14.321], [9.572, 6.987, 18.189], [6.648, 1.674, 14.192], [6.773, 10.352, 18.024], [8.338, 1.046, 12.558], [9.493, 0.024, 18.009], [0.096, 2.009, 16.485], [0.312, 6.876, 15.19], [1.628, 3.535, 18.14], [4.352, 7.015, 18.237], [5.663, 1.789, 18.025], [3.231, 9.896, 14.863], [1.45, 10.48, 18.131], [4.748, 5.313, 16.156], [1.844, 4.971, 12.06], [7.443, 7.895, 15.654], [8.91, 3.634, 16.17]]}, "structure_after_r2SCAN": {"cell_angstrom": [10.5, 10.5, 29.0], "elements": "Si Si Si O Si O Si O O O O Si Si Si Si O O Si O Si Si O O Si O Si O O Si O O Si O Si O Si Si O Si Si Si O O O O O O O O Si O O O O Si O O O O O O O O O O O O O O O O O O Hf Hf O O O O O O O O O Hf O O O O O O O O Hf O O O Hf O Hf O O Hf O Hf Hf Hf O O O Hf O O Hf Hf O O Hf O O Hf Hf O O O Hf Hf O O Hf Hf O Hf O O O O Hf Hf O O Hf O O O O Y Y O Y O O O O Y O O Gd O O O Gd Y Y", "tags": "10111100011101110101110110100110100001000111000001010100100100000101011121111211211122212221211122121122112222222211222211212111121121211212122111111111111111111111", "positions_angstrom": [[0.164, 8.51, 11.915], [4.583, 10.281, 6.152], [4.529, 6.087, 10.594], [7.453, 9.902, 14.241], [8.007, 9.971, 12.744], [8.26, 4.003, 10.112], [7.96, 3.932, 8.538], [3.571, 0.845, 5.394], [2.392, 4.998, 7.656], [2.072, 3.319, 10.728], [5.672, 6.83, 9.693], [3.842, 10.392, 15.592], [2.43, 1.911, 5.911], [2.704, 1.976, 11.236], [5.162, 2.946, 10.455], [2.957, 0.917, 9.971], [4.439, 0.126, 7.755], [8.704, 5.168, 11.174], [9.932, 1.533, 7.41], [7.042, 5.772, 13.636], [7.65, 1.047, 11.02], [3.099, 6.236, 9.777], [4.771, 2.489, 8.933], [1.478, 10.689, 13.472], [5.062, 4.525, 10.586], [3.667, 1.329, 8.557], [-0.005, 8.558, 10.297], [2.744, 3.464, 5.483], [8.448, 7.494, 6.709], [4.735, 9.016, 15.615], [2.056, 1.403, 12.586], [3.612, 7.319, 6.439], [7.442, 5.621, 12.087], [7.721, 10.218, 5.971], [0.664, 5.128, 5.79], [2.115, 6.365, 8.488], [6.062, 6.389, 8.178], [6.606, 4.258, 14.088], [2.249, 4.91, 6.031], [8.604, 1.15, 8.264], [9.87, 1.815, 5.807], [0.517, 7.111, 12.588], [8.84, 6.504, 10.232], [7.0, 10.058, 11.412], [9.361, 3.34, 5.469], [0.924, 1.578, 5.342], [7.606, 2.42, 8.079], [9.434, 7.773, 7.987], [8.337, 8.736, 5.668], [9.941, 7.312, 9.421], [4.711, 6.505, 7.317], [4.3, 2.275, 11.692], [7.852, 10.403, 7.583], [6.586, 2.247, 10.917], [9.651, 4.77, 6.213], [9.295, 4.494, 7.785], [0.687, 6.306, 9.2], [6.132, 10.405, 5.625], [3.072, 6.178, 5.383], [6.106, 7.048, 13.954], [4.128, 8.732, 5.853], [7.008, 7.414, 7.403], [8.808, 6.131, 5.878], [6.715, 4.896, 8.167], [2.352, 7.602, 7.449], [3.459, 10.558, 17.221], [8.712, 0.802, 5.227], [9.207, 8.924, 12.558], [2.51, 1.845, 7.538], [8.749, 0.916, 9.851], [4.07, 6.53, 12.039], [9.956, 4.675, 11.999], [7.806, 2.058, 23.183], [2.215, 7.314, 19.169], [7.446, 0.29, 19.11], [3.664, 9.196, 19.566], [6.36, 8.966, 19.418], [7.775, 3.809, 21.228], [1.175, 5.566, 19.394], [-0.141, 5.278, 15.929], [0.121, 9.044, 23.256], [3.667, 1.968, 19.446], [1.963, 6.942, 15.171], [0.75, 7.349, 17.632], [3.93, 5.547, 21.712], [7.809, 9.051, 23.192], [7.773, 10.798, 21.236], [1.321, 9.528, 12.348], [5.05, 3.8, 21.416], [2.56, 2.051, 23.194], [7.778, 7.309, 21.227], [3.534, 3.879, 17.499], [-0.195, 7.303, 21.427], [2.358, 3.77, 19.164], [6.134, 7.361, 17.411], [8.899, 5.609, 19.618], [2.561, 9.042, 23.183], [6.519, 7.3, 22.809], [8.887, 3.875, 17.774], [9.186, 5.555, 21.714], [4.614, 1.288, 15.205], [6.453, 2.07, 19.219], [6.514, 3.804, 22.809], [2.526, 7.28, 21.234], [7.479, 7.253, 19.146], [2.252, 0.314, 19.113], [9.186, 9.05, 21.725], [2.52, 0.304, 21.238], [2.521, 3.791, 21.229], [2.559, 5.538, 23.189], [9.186, 2.052, 21.721], [0.119, 2.053, 23.251], [0.116, 5.552, 23.246], [6.517, 10.802, 22.817], [4.9, 8.962, 17.957], [6.351, 5.586, 19.284], [-0.202, 3.802, 21.43], [1.27, 10.798, 22.826], [5.37, 9.048, 23.24], [-0.201, 10.8, 21.443], [7.427, 3.843, 19.147], [4.855, 5.54, 17.722], [5.365, 5.551, 23.238], [8.928, 2.007, 19.594], [7.806, 5.559, 23.179], [-0.297, 5.579, 18.0], [9.054, 0.598, 15.459], [9.451, 9.012, 15.831], [6.285, 3.975, 17.325], [1.269, 7.294, 22.819], [-0.346, 9.063, 17.926], [0.066, 0.432, 14.152], [3.929, 2.052, 21.718], [8.903, 9.079, 19.51], [5.367, 2.057, 23.242], [1.178, 2.029, 19.456], [1.148, 9.074, 19.388], [3.937, 9.046, 21.716], [-0.264, 2.107, 18.026], [5.045, 10.801, 21.432], [7.541, 1.929, 15.132], [1.27, 3.798, 22.817], [5.051, 7.296, 21.418], [3.693, 5.451, 19.556], [8.272, 6.174, 14.662], [2.507, 4.701, 13.684], [2.166, 4.777, 15.738], [3.866, 6.981, 14.213], [8.727, 7.212, 17.552], [5.992, 2.207, 13.775], [6.129, 10.56, 17.531], [8.373, 1.13, 12.504], [8.778, 0.396, 17.521], [-0.554, 2.285, 15.981], [-0.052, 7.177, 14.862], [0.937, 3.799, 17.689], [3.624, 7.309, 17.793], [5.004, 2.079, 17.553], [2.594, 10.201, 14.565], [0.764, 10.809, 17.633], [4.325, 5.62, 15.788], [1.618, 5.149, 11.845], [7.212, 8.058, 15.629], [8.44, 3.933, 15.646]]}, "run_times": ["melt and quench of 2 cells with the learned potential PET-MAD, 64 runs (164 atoms): 2,762 to 4,802 s each on 4 vCPUs (AMD EPYC, Intel Xeon).", "r²SCAN relaxation in VASP, 128 runs (164 atoms): 996 to 7,577 s each on 16 vCPUs (AMD EPYC, Intel Xeon).", "HSE06 single point in VASP, 4 runs (164 atoms): 1,537 to 2,194 s each on 16 vCPUs (AMD EPYC, Intel Xeon)."]}